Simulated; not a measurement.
{"formula": "Sr4Pd4Al", "space_group": "P4_2/n", "property": "plasma frequency and Fermi velocity", "method": {"name": "r²SCAN", "program": "The DFT code and BoltzTraP2 26.3.1", "known_error": "In our tests on 28 metals, its plasma frequencies missed the measured ones by 13% in the median and were mostly too high, most of all in the magnets Fe and FeSn, at 1.7 and 2.6 times the measured."}, "notes": ["BoltzTraP2 interpolated the bands from 1197 irreducible k-points. The sums over the Fermi surface are at 300 K, without spin–orbit coupling. The plasma frequency is Drude's, unscreened. All electrons are taken to have one mean free path λ, which isn't calculated. Correlations that make electrons heavier are left out."], "values": {"plasma_frequency_eV": 2.54, "rms_fermi_velocity_1e5_m_per_s": 3.64, "resistivity_times_mean_free_path_1e-16_ohm_m2": 30.8, "lowest_plasma_frequency_eV": 2.1, "highest_plasma_frequency_eV": 2.73, "resistivity_times_mean_free_path_along_best_axis_1e-16_ohm_m2": 27.4, "resistivity_times_mean_free_path_along_worst_axis_1e-16_ohm_m2": 41.2}, "structure": {"origin_choice": 2, "cell": {"a": 8.908, "c": 6.146}, "sites": [["Sr", "8g", 0.0364, 0.6849, 0.1151], ["Pd", "8g", 0.0267, 0.3687, 0.3931], ["Al", "2a", 0.25, 0.25, 0.25]], "relaxed_in": "r²SCAN", "starting_structure": "a calculated one from the Alexandria database"}, "ground_state": {"method": "r²SCAN", "program": "dft", "energy_above_hull_meV_per_atom": 74, "magnetic_order": "none"}, "notes_on_the_results": {"notes": ["The plasma frequency is 2.73 eV in the ab plane and 2.10 along c, with a root mean square of 2.54. On their own k-mesh, these sums have 0.50 states per eV and atom at the Fermi level.", "The resistivity times λ is 27.4 × 10⁻¹⁶ Ω m² in the ab plane and 41.2 along c, with a harmonic mean of 30.8."]}, "run_times": {"this_property": ["r²SCAN single point with band energies, 10 runs (18 atoms, 128 k-points): from 28 s (bands at 28 k-points) to 94 s (bands at 599 k-points) on 16 vCPUs (Intel Xeon), summing to 11 min.", "BoltzTraP2, band interpolation and Boltzmann transport, 5 runs (18 atoms, 7 bands): from 2 s (28 irreducible k-points) to 7 s (1,197 irreducible k-points) on 4 vCPUs (Intel Xeon), summing to 16 s.", "Together these used 2.8 vCPU-hours."]}}